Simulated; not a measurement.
{"formula": "Sc6MgCu5", "space_group": "Cmmm", "property": "optical response and colour of a metal", "method": {"name": "r²SCAN", "program": "dft", "known_error": "In our tests on 21 metals, its reflectance near 633 nm missed the measured one by 4 percentage points in the median, but by 19 to 28 in copper, TiN and AuAl₂, and in an earlier test by 38 in VN."}, "notes": ["The spectrum is that of independent particles, without local fields or spin–orbit coupling. The free electrons' damping isn't calculated, but taken as 0.1 eV. The transitions between bands are smeared by 0.1 eV, and their lifetimes, which would smooth peaks and dips, are left out.", "A reflectance is a flat surface's at normal incidence, and the colour is that of its mirror reflection in daylight. They and ε are means over polarisations. The film is free-standing and has that mean ε, and the sunlight is AM1.5G. The sphere is far smaller than the wavelength, and a value for a range is a mean over photon energy. The dip is the lowest clear local minimum from 390 to 750 nm, and its place is only rough.", "r²SCAN puts the filled d bands of Cu too high, so any transitions from them begin too low, in a true metal by some tenths of an eV.", "The lowest plasmon is taken as the first energy at which ε₁ rises through zero with an ε₂ under 2, or under 5 if that zero is sharp. The strongest peak of energy loss can lie far higher. Over 8 eV ε₁ often grazes zero, so the plasmon can be many eV wide, and another zero could have counted. Its energy hasn't been tested against measurement."], "values": {"unscreened_plasma_energy_of_free_electrons_eV": 4.09, "least_unscreened_plasma_energy_over_polarisations_eV": 3.94, "polarisation_of_plasmon_and_onset": "none, as they are those of the mean ε", "lowest_plasmon_eV": 12.75, "interband_onset_eV": null, "reflectance_percent": {"450 nm": 37, "550 nm": 40, "633 nm": 47, "650 nm": 48}, "permittivity_at_633_nm": {"ε1": -2.3, "ε2": 9.3}, "dip_in_reflectance": {"wavelength_nm": 500, "reflectance_percent": 37}, "interband_ε2": {"0.5 eV": 87, "0.75 eV": 35, "1 eV": 17, "1.25 eV": 12, "1.5 eV": 9.5, "2 eV": 9.0, "3 eV": 8.8, "5 eV": 8.1}, "plasmonic_quality_−ε1/ε2_at_633_nm": 0.25, "colour_CIELAB": {"L*": 70, "a*": 5, "b*": 4, "C*": 7}, "sunlight_absorbed_by_an_opaque_piece_percent": 42, "daylight_through_a_10_nm_film_percent": 45, "width_of_hyperbolic_range_eV": 0.0, "absorption_of_a_small_sphere_in_water_um2_per_um3": {"400 to 700 nm": 24, "700 to 1350 nm": 9.3}, "mean_interband_ε2_from_800_to_2500_nm": 26}, "structure": {"cell": {"a": 4.636, "b": 13.983, "c": 6.598}, "sites": [["Sc", "4k", 0, 0, 0.2668], ["Sc", "8n", 0, 0.3271, 0.2547], ["Mg", "2b", 0.5, 0, 0], ["Cu", "2c", 0.5, 0, 0.5], ["Cu", "4i", 0, 0.1528, 0], ["Cu", "4j", 0, 0.1666, 0.5]], "relaxed_in": "r²SCAN", "starting_structure": "a calculated one from the Alexandria database"}, "ground_state": {"method": "r²SCAN", "program": "dft", "energy_above_hull_meV_per_atom": 37, "magnetic_order": "none"}, "notes_on_the_results": {"notes": ["The free electrons' plasma energy is 4.09 eV (4.2 along a, 4.1 along b and 3.9 along c). The mean ε₁ first rises through zero at 2.29 eV, but with an ε₂ of 8.3 that is too damped to count as a plasmon. The lowest zero that is sharp, or has little loss, is the plasmon at 12.75 eV.", "Up to 8 eV, the mean ε₂ of the transitions between bands has a local peak of 9.2 at 5.3 eV. It is already over 1 at 0.3 eV, the lowest energy that is looked at, so no onset is given. A clear window, in which it stays under 1 just above the plasmon, is looked for only where the plasmon lies under 5 eV.", "At 633 nm, depending on the polarisation, it reflects 47% along a, 46% along b and 48% along c, a contrast of 2 points.", "The absorption of a small sphere of it in water has no strong, clear peak between 0.5 and 5 eV. The sphere's plasmon needs ε₁ near −3.5 and a small ε₂.", "From 3.99 eV to 4.33 eV, ε₁ is negative for one polarisation and positive for another, and that is the widest of several such stretches. But to count as hyperbolic it has to be larger in size than ε₂ in both, and no such range is 0.05 eV wide. Within that stretch it comes nearest at 4.25 eV, where ε is −0.31 + 7.0i along a, −0.13 + 7.0i along b and 0.29 + 7.2i along c."]}, "run_times": {"this_property": ["r²SCAN single point with independent-particle optics (12 atoms, 320 k-points, 80-point k-mesh for the optics, 180 bands, k·p interpolation between the k-points): 2.3 min on 4 vCPUs (AMD EPYC)."]}}